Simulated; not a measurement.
{"formula": "BaSrAuGe3", "space_group": "Fmmm", "property": "optical response and colour of a metal", "method": {"name": "r²SCAN", "program": "dft", "known_error": "In our tests on 21 metals, its reflectance near 633 nm missed the measured one by 4 percentage points in the median, but by 19 to 28 in copper, TiN and AuAl₂, and in an earlier test by 38 in VN."}, "notes": ["The spectrum is that of independent particles, without local fields or spin–orbit coupling. The free electrons' damping isn't calculated, but taken as 0.1 eV. The transitions between bands are smeared by 0.1 eV, and their lifetimes, which would smooth peaks and dips, are left out.", "A reflectance is a flat surface's at normal incidence, and the colour is that of its mirror reflection in daylight. They and ε are means over polarisations. The film is free-standing and has that mean ε, and the sunlight is AM1.5G. The sphere is far smaller than the wavelength, and a value for a range is a mean over photon energy. The dip is the lowest clear local minimum from 390 to 750 nm, and its place is only rough.", "The lowest plasmon is taken as the first energy at which ε₁ rises through zero with an ε₂ under 2, or under 5 if that zero is sharp. The strongest peak of energy loss can lie far higher. Over 8 eV ε₁ often grazes zero, so the plasmon can be many eV wide, and another zero could have counted. Its energy hasn't been tested against measurement."], "structure": {"cell": {"a": 8.739, "b": 9.605, "c": 15.154}, "sites": [["Ba", "8f", 0.25, 0.25, 0.25], ["Sr", "8h", 0, 0.2468, 0], ["Au", "8i", 0, 0, 0.3366], ["Ge", "8i", 0, 0, 0.164], ["Ge", "16n", 0.248, 0, 0.0811]], "relaxed_in": "r²SCAN", "starting_structure": "a calculated one from the Open Quantum Materials Database"}, "values": {"unscreened_plasma_energy_of_free_electrons_eV": 1.65, "least_unscreened_plasma_energy_over_polarisations_eV": 1.11, "polarisation_of_plasmon_and_onset": "along a", "lowest_plasmon_eV": 11.74, "interband_onset_eV": null, "reflectance_percent": {"450 nm": 40, "550 nm": 45, "633 nm": 45, "650 nm": 44}, "permittivity_at_633_nm": {"ε1": 7.0, "ε2": 20}, "dip_in_reflectance": {"wavelength_nm": 420, "reflectance_percent": 39}, "interband_ε2": {"0.5 eV": 19, "0.75 eV": 30, "1 eV": 22, "1.25 eV": 15, "1.5 eV": 13, "2 eV": 20, "3 eV": 11, "5 eV": 7.3}, "colour_CIELAB": {"L*": 73, "a*": -1, "b*": 5, "C*": 5}, "sunlight_absorbed_by_an_opaque_piece_percent": 56, "daylight_through_a_10_nm_film_percent": 28, "width_of_hyperbolic_range_eV": 0.0, "absorption_of_a_small_sphere_in_water_um2_per_um3": {"400 to 700 nm": 13, "700 to 1350 nm": 6.2}, "mean_interband_ε2_from_800_to_2500_nm": 20}, "ground_state": {"method": "r²SCAN", "program": "dft", "energy_above_hull_meV_per_atom": 14, "magnetic_order": "none"}, "notes_on_the_results": {"notes": ["The free electrons' plasma energy is 1.65 eV (2.2 along a, 1.1 along b and 1.5 along c). The plasmon is given for light polarised along a, where the crystal conducts best. That polarisation's ε₁ first rises through zero at 0.33 eV, but with an ε₂ of 42 that is too damped to count as a plasmon. The lowest zero that is sharp, or has little loss, is the plasmon at 11.74 eV.", "Up to 8 eV, the mean ε₂ of the transitions between bands has local peaks of 32 at 0.8 eV and 20 at 2.0 eV. For light polarised along a, the ε₂ of the transitions between bands is already over 1 at 0.3 eV, the lowest energy that is looked at, so no onset is given. A clear window, in which it stays under 1 just above the plasmon, is looked for only where the plasmon lies under 5 eV.", "At 633 nm, by axis, ε is 7.5 + 28i along a, 5.4 + 4.5i along b and 8.0 + 28i along c. Depending on the polarisation, it reflects 56% along a, 23% along b and 56% along c, a contrast of 32 points by the unrounded values.", "The absorption of a small sphere of it in water has no strong, clear peak between 0.5 and 5 eV, but rises to 66 μm² per μm³ by 5 eV. The sphere's plasmon needs ε₁ near −3.5 and a small ε₂.", "From 3.28 eV to 6.42 eV, ε₁ is negative for one polarisation and positive for another, and that is the widest of several such stretches. But to count as hyperbolic it has to be larger in size than ε₂ in both, and no such range is 0.05 eV wide. Within that stretch it comes nearest at 3.84 eV, where ε is −4.2 + 9.0i along a, 5.0 + 7.5i along b and −5.7 + 9.2i along c.", "The remaining notes are on the crystal's structure and ground state.", "Another structure of this formula, one from OQMD in space group Fmmm too but with its atoms arranged differently, lies 11 meV per atom below the crystal."]}, "run_times": {"this_property": ["r²SCAN single point with independent-particle optics (12 atoms, 180 k-points, 191 bands, k·p interpolation between the k-points): 3.7 min on 4 vCPUs (Intel Xeon)."]}}